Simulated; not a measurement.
{"formula": "CsBiSe2", "space_group": "R-3m", "property": "effective masses", "method": {"name": "r²SCAN+rVV10 without spin–orbit coupling or phonons, as the bare bands' conductivity masses, averaged over each edge's carriers at 300 K", "program": "The DFT code and BoltzTraP2 26.3.1", "known_error": "Without spin–orbit coupling, masses in compounds of Tl, Pb, Bi, Po or At can be far off, and in our tests on two lead chalcogenides were about four times the measured ones or more."}, "notes": ["A carrier's mass is the harmonic mean over directions.", "The distance to the next band is the least at one k-point, among the states within 0.1 eV of the edge.", "Spin–orbit coupling on its heavy atoms can change the masses markedly.", "Coordinates of k are in the reciprocal axes of the conventional cell.", "The remaining notes are on the crystal's structure and ground state.", "Without spin–orbit coupling, the gap in r²SCAN+rVV10 of a compound of Pb, Bi or Po can be far wider than the real one, as it is in PbTe and Bi₂Te₃.", "With spin–orbit coupling a gap in r²SCAN+rVV10 is usually too narrow, so it needn't be nearer the real one than the gap without."], "caution": "The crystal's structure or ground state is in some doubt; see the notes after the results.", "structure": {"cell": {"a": 4.303, "c": 25.093}, "sites": [["Cs", "3a", 0, 0, 0], ["Bi", "3b", 0, 0, 0.5], ["Se", "6c", 0, 0, 0.2315]], "relaxed_in": "r²SCAN+rVV10", "starting_structure": "a calculated one from the Alexandria database"}, "values": {"electron_mass_mₑ": 0.22, "electron_masses_by_direction_mₑ": {"in the ab plane": 0.16, "along c": 1.2}, "electron_density_of_states_mass_mₑ": 0.29, "effective_density_of_conduction_states_at_300_K_per_cm3": 3.9e+18, "conduction_bottom_at": "zone-boundary point k = (0, 0, 1.5)", "distance_to_the_next_conduction_band_eV": 1.29, "hole_mass_mₑ": 1.0, "hole_masses_by_direction_mₑ": {"in the ab plane": 0.8, "along c": 2.1}, "hole_density_of_states_mass_mₑ": 6.4, "effective_density_of_valence_states_at_300_K_per_cm3": 4e+20, "valence_top_at": "near k = (0.23, 0.23, 1.5)", "distance_to_the_next_valence_band_eV": 0.39}, "ground_state": {"method": "r²SCAN+rVV10", "program": "dft", "energy_above_hull_meV_per_atom": 0, "magnetic_order": "none"}, "notes_on_the_results": {"notes": ["The remaining notes are on the crystal's structure and ground state.", "Learned potentials relaxed some other structures of this formula and put them higher, and DFT didn't calculate them, so one may still be lower."]}, "run_times": {"this_property": ["r²SCAN+rVV10 single point with band energies, 5 runs (4 atoms, 81 k-points): from 5 s (bands at 1 k-point) to 17 s (bands at 254 k-points) on 4 vCPUs, summing to 61 s.", "r²SCAN+rVV10 single point with band energies, 2 runs (4 atoms, 81 k-points, bands at 320 k-points): 8 to 9 s each on 16 vCPUs (AMD EPYC).", "BoltzTraP2, band interpolation and Boltzmann transport (4 atoms, 3 bands, 814 irreducible k-points): 42 s on 4 vCPUs (AMD EPYC).", "Together these used 11 vCPU-minutes."]}}